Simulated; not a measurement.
{"formula": "BaZn2F7", "space_group": "Cmmm", "property": "plasma frequency and Fermi velocity", "method": {"name": "r²SCAN", "program": "The DFT code and BoltzTraP2 26.3.1", "known_error": "In our tests on 28 metals, its plasma frequencies missed the measured ones by 13% in the median and were mostly too high, most of all in the magnets Fe and FeSn, at 1.7 and 2.6 times the measured."}, "notes": ["BoltzTraP2 interpolated the bands from 680 irreducible k-points. The sums over the Fermi surface are at 300 K, without spin–orbit coupling. The plasma frequency is Drude's, unscreened. All electrons are taken to have one mean free path λ, which isn't calculated. Correlations that make electrons heavier are left out.", "These are the figures of the magnetic order that is given, and can change much with that order.", "The remaining notes are on the crystal's structure and ground state.", "r²SCAN can give a metal moments that are too large, or that the real one lacks, and can choose the wrong order."], "caution": "The crystal's structure or ground state is in some doubt; see the notes after the results.", "values": {"plasma_frequency_eV": 1.6, "rms_fermi_velocity_1e5_m_per_s": 1.86, "resistivity_times_mean_free_path_1e-16_ohm_m2": 38.8, "lowest_plasma_frequency_eV": 0.49, "highest_plasma_frequency_eV": 1.95, "resistivity_times_mean_free_path_along_best_axis_1e-16_ohm_m2": 24.5, "resistivity_times_mean_free_path_along_worst_axis_1e-16_ohm_m2": 295, "spin_polarisation_of_current_percent": -100}, "structure": {"cell": {"a": 6.426, "b": 10.471, "c": 3.901}, "sites": [["Ba", "2a", 0, 0, 0], ["Zn", "4j", 0, 0.3107, 0.5], ["F", "2c", 0.5, 0, 0.5], ["F", "4i", 0, 0.2959, 0], ["F", "8q", 0.1875, 0.1403, 0.5]], "relaxed_in": "r²SCAN", "starting_structure": "a calculated one from the Alexandria database"}, "ground_state": {"method": "r²SCAN", "program": "dft", "energy_above_hull_meV_per_atom": 80, "magnetic_order": "ferromagnetic"}, "notes_on_the_results": {"notes": ["The plasma frequency is 1.95 eV along c, 1.91 along a and 0.49 along b, with a root mean square of 1.60.", "The resistivity times λ is 24.5 × 10⁻¹⁶ Ω m² along a, 30.2 along c and 295 along b, with a harmonic mean of 38.8.", "The mean plasma frequency is 0.01 eV for the majority spin and 1.60 eV for the minority spin, which add in squares. In these sums the two spins have 0.00 and 0.37 states per eV and atom. With one relaxation time, the current's spin polarisation is 100%, in favour of the minority spin.", "The remaining notes are on the crystal's structure and ground state.", "The crystal lies 80 meV per atom above another structure of this formula, one built by analogy with a form of BaZnGaF₇, in space group P2_1/c.", "The crystal's carriers and moments are those of holes in its anions' p bands. A functional without exact exchange spreads such holes too far, and so can a hybrid on the same symmetric structure. A real crystal would probably trap them, on single anions or in bonds between two, and not be a magnetic metal."]}, "run_times": {"this_property": ["r²SCAN single point with band energies, 6 runs (10 atoms, 704 k-points, spin-polarised): from 14 s (bands at 108 k-points) to 18 s (bands at 273 k-points) on 16 vCPUs (AMD EPYC), summing to 97 s.", "BoltzTraP2, band interpolation and Boltzmann transport, 3 runs (10 atoms, 7 bands): from 4 s (108 irreducible k-points) to 5 s (680 irreducible k-points) on 4 vCPUs (AMD EPYC), summing to 13 s.", "Together these used 27 vCPU-minutes."]}}